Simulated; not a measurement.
{"formula": "Ba2SiTe2Se2", "space_group": "P2_1/m", "property": "surface energy and band edges", "of": {"face": "(1 0 -1)", "termination": "Ba, with Te at 0.37 Å beneath it as cut"}, "method": {"name": "r²SCAN+rVV10 on a slab, with HSE06 for the band edges that are marked so", "program": "dft", "known_error": "In our tests on ten faces, ionisation energies were on average 0.4 eV off in HSE06 and 0.8 in r²SCAN, and up to 1.1 and 1.7 too low (MgO), and seven faces' affinities 0.3 and 0.4 eV off on average, and up to 0.9 and 1.2; the surface energy is untested."}, "notes": ["The slab is bare and stoichiometric. A learned potential (PET-OMat) chose its cut and starting positions, from which r²SCAN+rVV10 relaxed it, with its middle held. A reconstruction may have been missed.", "The remaining notes are on the crystal's structure and ground state.", "The gap in r²SCAN+rVV10 is typically 20 to 30% too narrow, by our tests.", "With spin–orbit coupling a gap in r²SCAN+rVV10 is usually too narrow, so it needn't be nearer the real one than the gap without."], "values": {"surface_energy_J_per_m2": 0.32, "ionisation_energy_eV": 4.25, "electron_affinity_eV": 2.37, "ionisation_energy_hse06_eV": 4.47, "electron_affinity_hse06_eV": 2.16, "gap_at_face_eV": 1.88, "tensile_surface_stress_averaged_over_directions_N_per_m": 0.1, "outer_atoms_move_out_from_slab_middle_A": {"Ba": -0.29}}, "structure": {"cell": {"a": 7.318, "b": 7.169, "c": 9.363, "beta": 108.69}, "sites": [["Ba", "2e", 0.2111, 0.25, 0.0485], ["Ba", "2e", 0.2442, 0.25, 0.5628], ["Si", "2e", 0.7959, 0.25, 0.2057], ["Te", "2e", 0.6019, 0.25, 0.3835], ["Te", "2e", 0.6282, 0.25, 0.9261], ["Se", "4f", 0.0037, 0.4998, 0.7393]], "relaxed_in": "r²SCAN+rVV10", "starting_structure": "a calculated one from the Open Quantum Materials Database", "slab": {"atoms": 42, "thickness_A": 19.7, "surface_cell": {"a": 7.17, "b": 9.86, "gamma": 90.0}}}, "ground_state": {"method": "r²SCAN+rVV10", "program": "dft", "energy_above_hull_meV_per_atom": 0, "magnetic_order": "none"}, "notes_on_the_results": {"notes": ["The cut breaks 5.7 Ba–Se (3.41 Å) and 5.7 Ba–Te (3.53 to 4.05 Å) bonds per nm², for the two new faces together.", "The values leave out spin–orbit coupling, which takes the crystal's gap from 1.88 to 1.75 eV, and can move both band edges."]}, "run_times": {"this_property": ["The learned potential PET-OMat, first guess at the structure, which DFT may not use (14 atoms): 11 s on 4 vCPUs (AMD EPYC).", "The learned potential PET-OMat, screening and relaxations of candidate slabs, 3 runs (at most 128 atoms): from 62 s (1 face) to 5.1 min (13 faces) on 16 vCPUs (AMD EPYC), summing to 7.3 min.", "r²SCAN+rVV10 relaxation in a fixed cell, 6 runs (cell with vacuum): from 22 s (28 atoms, 6 k-points, 4 steps) to 39 s (42 atoms, 6 k-points, 5 steps) on 16 vCPUs (AMD EPYC), summing to 3.0 min.", "r²SCAN+rVV10 single point, 7 runs (cell with vacuum): from 13 s (28 atoms, 9 k-points) to 28 s (42 atoms, 9 k-points) on 16 vCPUs, summing to 2.4 min.", "r²SCAN+rVV10 single point, 5 runs: from 14 s (14 atoms, 3×3×3 k-mesh) to 32 s (28 atoms, 4 k-points, cell with vacuum) on 4 vCPUs (AMD EPYC), summing to 1.8 min.", "r²SCAN+rVV10 single point with band energies, 3 runs (42 atoms, cell with vacuum): from 47 s (9 k-points, bands at 14 k-points) to 64 s (6 k-points, bands at 17 k-points) on 16 vCPUs (AMD EPYC), summing to 2.6 min.", "r²SCAN+rVV10 single point with band energies, 2 runs (14 atoms, bands at 1 k-point): 13 s (24 k-points) and 14 s (3×3×3 k-mesh) on 4 vCPUs (AMD EPYC).", "HSE06 single point with band energies (14 atoms, 24 k-points, bands at 2 k-points): 25 s on 16 vCPUs (AMD EPYC).", "HSE06 single point, 3 runs (28 atoms, 4 k-points, cell with vacuum): 38 to 67 s each on 16 vCPUs (AMD EPYC), summing to 2.5 min.", "Together these used 5.0 vCPU-hours.", "These runs were for 3 cuts of its faces together."]}}